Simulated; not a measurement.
{"formula": "La2Mn3Sb3O14", "space_group": "C2/m", "property": "infrared spectrum", "method": {"name": "r²SCAN+U (U = 1.7 eV on Mn), from the harmonic vibrations at Γ and the Born charges, with those charges from Berry phases, and with the electronic permittivity in HSE06", "program": "dft", "known_error": "In our tests of r²SCAN on 200 measured infrared and Raman lines of 41 crystals, half of the frequencies were within 1.6% and nine in ten within 7%, soft ones worst, but no intensity was compared with a measurement; none of those tests was on a magnet."}, "notes": ["In our tests HSE06's electronic permittivity was 5% below the measured one in MnO, and 7 to 25% below PBEsol+U's in four oxides.", "By symmetry, the optical modes are 12Ag + 9Bg, seen in Raman spectra alone; and 18Au + 24Bu, seen in infrared spectra alone.", "Only a few kinds of bond are examined in naming a mode's motion, so it may also stretch others.", "The magnetic order has less symmetry than the atoms, and the modes are averaged over its domains, so any splitting that it causes is left out.", "The lines are at their harmonic, transverse frequencies, and a negative one is imaginary. Stability away from Γ wasn't calculated. Intensities are areas, averaged over directions and for a mole of the formula as it's written. A relative one has the largest as 100, and is null where symmetry forbids the line. Brackets give the direction of the field that is absorbed. Only the main shares of the kinetic energy are given.", "The values leave out spin–orbit coupling.", "The remaining notes are on the crystal's structure and ground state.", "In our tests on oxides of divalent Mn or Ni, the gap in r²SCAN with a U was mostly too narrow, by up to 1.8 eV.", "r²SCAN+U can choose the wrong magnetic order, or give one to a crystal that really has none."], "caution": "Some of these results are doubtful; see the notes after them.", "values": {"infrared_active_lines": 42, "strongest_line_cm-1": null, "as_calculated_for_the_unstable_structure": {"strongest_line_cm-1": 330, "its_intensity_km_per_mol": 2023, "total_intensity_km_per_mol": 18022, "highest_polar_longitudinal_frequency_cm-1": 750, "lines": [{"frequency_cm-1": -92, "symmetry": "Au (∥ b)", "relative_intensity": 4, "raman_active": false, "kinetic_energy": "Mn 87%"}, {"frequency_cm-1": -60, "symmetry": "Bu (⊥ b)", "relative_intensity": 20, "raman_active": false, "kinetic_energy": "Mn 71%"}, {"frequency_cm-1": 31, "symmetry": "Au (∥ b)", "relative_intensity": 0, "raman_active": false, "kinetic_energy": "Mn 78%"}, {"frequency_cm-1": 44, "symmetry": "Bu (⊥ b)", "relative_intensity": 12, "raman_active": false, "kinetic_energy": "Mn 73%"}, {"frequency_cm-1": 97, "symmetry": "Au (∥ b)", "relative_intensity": 0, "raman_active": false, "kinetic_energy": "La 66%, Mn 17%"}, {"frequency_cm-1": 109, "symmetry": "Bu (⊥ b)", "relative_intensity": 0, "raman_active": false, "kinetic_energy": "La 62%, Mn 23%"}, {"frequency_cm-1": 115, "symmetry": "Bu (⊥ b)", "relative_intensity": 2, "raman_active": false, "kinetic_energy": "La 45%, Sb 25%, Mn 21%"}, {"frequency_cm-1": 121, "symmetry": "Bu (⊥ b)", "relative_intensity": 4, "raman_active": false, "kinetic_energy": "La 71%"}, {"frequency_cm-1": 121, "symmetry": "Au (∥ b)", "relative_intensity": 4, "raman_active": false, "kinetic_energy": "La 48%, Sb 35%"}, {"frequency_cm-1": 132, "symmetry": "Bg", "relative_intensity": null, "raman_active": true, "kinetic_energy": "O 100%"}, {"frequency_cm-1": 143, "symmetry": "Bu (⊥ b)", "relative_intensity": 3, "raman_active": false, "kinetic_energy": "La 52%, O 18%, Mn 16%"}, {"frequency_cm-1": 149, "symmetry": "Au (∥ b)", "relative_intensity": 0, "raman_active": false, "kinetic_energy": "Sb 62%, O 25%"}, {"frequency_cm-1": 160, "symmetry": "Au (∥ b)", "relative_intensity": 1, "raman_active": false, "kinetic_energy": "Sb 42%, Mn 34%, O 21%"}, {"frequency_cm-1": 172, "symmetry": "Au (∥ b)", "relative_intensity": 1, "raman_active": false, "kinetic_energy": "Mn 44%, Sb 31%"}, {"frequency_cm-1": 180, "symmetry": "Bu (⊥ b)", "relative_intensity": 1, "raman_active": false, "kinetic_energy": "Sb 54%, Mn 28%"}, {"frequency_cm-1": 194, "symmetry": "Bg", "relative_intensity": null, "raman_active": true, "kinetic_energy": "O 100%"}, {"frequency_cm-1": 205, "symmetry": "Bu (⊥ b)", "relative_intensity": 20, "raman_active": false, "kinetic_energy": "Sb 38%, O 31%, La 17%"}, {"frequency_cm-1": 207, "symmetry": "Ag", "relative_intensity": null, "raman_active": true, "kinetic_energy": "O 100%"}, {"frequency_cm-1": 217, "symmetry": "Au (∥ b)", "relative_intensity": 2, "raman_active": false, "kinetic_energy": "O 35%, Mn 28%, Sb 28%"}, {"frequency_cm-1": 228, "symmetry": "Au (∥ b)", "relative_intensity": 28, "raman_active": false, "kinetic_energy": "Sb 51%, O 39%"}, {"frequency_cm-1": 235, "symmetry": "Bu (⊥ b)", "relative_intensity": 29, "raman_active": false, "kinetic_energy": "Sb 35%, O 29%, Mn 28%"}, {"frequency_cm-1": 240, "symmetry": "Bu (⊥ b)", "relative_intensity": 46, "raman_active": false, "kinetic_energy": "O 45%, Sb 27%"}, {"frequency_cm-1": 263, "symmetry": "Bu (⊥ b)", "relative_intensity": 5, "raman_active": false, "kinetic_energy": "Mn 67%, La 20%"}, {"frequency_cm-1": 268, "symmetry": "Au (∥ b)", "relative_intensity": 5, "raman_active": false, "kinetic_energy": "O 77%"}, {"frequency_cm-1": 278, "symmetry": "Ag", "relative_intensity": null, "raman_active": true, "kinetic_energy": "O 100%"}, {"frequency_cm-1": 281, "symmetry": "Bg", "relative_intensity": null, "raman_active": true, "kinetic_energy": "O 100%"}, {"frequency_cm-1": 289, "symmetry": "Au (∥ b)", "relative_intensity": 10, "raman_active": false, "kinetic_energy": "O 86%"}, {"frequency_cm-1": 290, "symmetry": "Bu (⊥ b)", "relative_intensity": 8, "raman_active": false, "kinetic_energy": "O 59%, Sb 21%, Mn 15%"}, {"frequency_cm-1": 297, "symmetry": "Ag", "relative_intensity": null, "raman_active": true, "kinetic_energy": "O 100%"}, {"frequency_cm-1": 308, "symmetry": "Bu (⊥ b)", "relative_intensity": 40, "raman_active": false, "kinetic_energy": "O 66%, Sb 24%"}, {"frequency_cm-1": 314, "symmetry": "Bu (⊥ b)", "relative_intensity": 40, "raman_active": false, "kinetic_energy": "O 91%"}, {"frequency_cm-1": 315, "symmetry": "Bg", "relative_intensity": null, "raman_active": true, "kinetic_energy": "O 100%"}, {"frequency_cm-1": 330, "symmetry": "Au (∥ b)", "relative_intensity": 100, "raman_active": false, "kinetic_energy": "O 77%, Mn 18%", "motion": "stretches Mn–O"}, {"frequency_cm-1": 335, "symmetry": "Bu (⊥ b)", "relative_intensity": 65, "raman_active": false, "kinetic_energy": "O 66%"}, {"frequency_cm-1": 340, "symmetry": "Bu (⊥ b)", "relative_intensity": 10, "raman_active": false, "kinetic_energy": "O 52%, Mn 25%, Sb 18%"}, {"frequency_cm-1": 340, "symmetry": "Au (∥ b)", "relative_intensity": 0, "raman_active": false, "kinetic_energy": "O 68%"}, {"frequency_cm-1": 341, "symmetry": "Ag", "relative_intensity": null, "raman_active": true, "kinetic_energy": "O 100%"}, {"frequency_cm-1": 354, "symmetry": "Bg", "relative_intensity": null, "raman_active": true, "kinetic_energy": "O 100%"}, {"frequency_cm-1": 365, "symmetry": "Bu (⊥ b)", "relative_intensity": 0, "raman_active": false, "kinetic_energy": "O 86%"}, {"frequency_cm-1": 382, "symmetry": "Ag", "relative_intensity": null, "raman_active": true, "kinetic_energy": "O 100%"}, {"frequency_cm-1": 383, "symmetry": "Au (∥ b)", "relative_intensity": 42, "raman_active": false, "kinetic_energy": "O 67%, Mn 22%", "motion": "stretches Mn–O"}, {"frequency_cm-1": 387, "symmetry": "Ag", "relative_intensity": null, "raman_active": true, "kinetic_energy": "O 100%"}, {"frequency_cm-1": 411, "symmetry": "Bu (⊥ b)", "relative_intensity": 70, "raman_active": false, "kinetic_energy": "O 64%, Sb 18%, Mn 18%"}, {"frequency_cm-1": 433, "symmetry": "Bu (⊥ b)", "relative_intensity": 33, "raman_active": false, "kinetic_energy": "O 63%, Sb 32%"}, {"frequency_cm-1": 441, "symmetry": "Bg", "relative_intensity": null, "raman_active": true, "kinetic_energy": "O 100%"}, {"frequency_cm-1": 443, "symmetry": "Au (∥ b)", "relative_intensity": 17, "raman_active": false, "kinetic_energy": "O 61%, Sb 36%"}, {"frequency_cm-1": 448, "symmetry": "Bu (⊥ b)", "relative_intensity": 10, "raman_active": false, "kinetic_energy": "O 59%, Sb 25%, Mn 16%"}, {"frequency_cm-1": 471, "symmetry": "Ag", "relative_intensity": null, "raman_active": true, "kinetic_energy": "O 100%"}, {"frequency_cm-1": 473, "symmetry": "Bu (⊥ b)", "relative_intensity": 2, "raman_active": false, "kinetic_energy": "O 94%"}, {"frequency_cm-1": 505, "symmetry": "Ag", "relative_intensity": null, "raman_active": true, "kinetic_energy": "O 100%"}, {"frequency_cm-1": 515, "symmetry": "Bg", "relative_intensity": null, "raman_active": true, "kinetic_energy": "O 100%", "motion": "stretches Sb–O"}, {"frequency_cm-1": 521, "symmetry": "Ag", "relative_intensity": null, "raman_active": true, "kinetic_energy": "O 100%"}, {"frequency_cm-1": 597, "symmetry": "Ag", "relative_intensity": null, "raman_active": true, "kinetic_energy": "O 100%", "motion": "stretches Sb–O"}, {"frequency_cm-1": 606, "symmetry": "Bg", "relative_intensity": null, "raman_active": true, "kinetic_energy": "O 100%", "motion": "stretches Sb–O"}, {"frequency_cm-1": 626, "symmetry": "Bu (⊥ b)", "relative_intensity": 93, "raman_active": false, "kinetic_energy": "O 92%", "motion": "stretches Sb–O"}, {"frequency_cm-1": 649, "symmetry": "Au (∥ b)", "relative_intensity": 59, "raman_active": false, "kinetic_energy": "O 92%", "motion": "stretches Sb–O"}, {"frequency_cm-1": 653, "symmetry": "Bu (⊥ b)", "relative_intensity": 85, "raman_active": false, "kinetic_energy": "O 90%", "motion": "stretches Sb–O"}, {"frequency_cm-1": 698, "symmetry": "Bu (⊥ b)", "relative_intensity": 10, "raman_active": false, "kinetic_energy": "O 94%", "motion": "stretches Sb–O"}, {"frequency_cm-1": 708, "symmetry": "Au (∥ b)", "relative_intensity": 6, "raman_active": false, "kinetic_energy": "O 92%", "motion": "stretches Sb–O"}, {"frequency_cm-1": 722, "symmetry": "Au (∥ b)", "relative_intensity": 0, "raman_active": false, "kinetic_energy": "O 95%", "motion": "stretches Sb–O"}, {"frequency_cm-1": 733, "symmetry": "Ag", "relative_intensity": null, "raman_active": true, "kinetic_energy": "O 100%", "motion": "stretches Sb–O and Mn–O"}, {"frequency_cm-1": 770, "symmetry": "Bg", "relative_intensity": null, "raman_active": true, "kinetic_energy": "O 100%", "motion": "stretches Sb–O"}, {"frequency_cm-1": 774, "symmetry": "Ag", "relative_intensity": null, "raman_active": true, "kinetic_energy": "O 100%", "motion": "stretches Sb–O"}]}}, "structure": {"cell": {"a": 12.683, "b": 7.364, "c": 7.272, "beta": 124.67}, "sites": [["La", "2a", 0, 0, 0], ["La", "2c", 0, 0, 0.5], ["Mn", "2b", 0, 0.5, 0], ["Mn", "4f", 0.25, 0.25, 0.5], ["Sb", "2d", 0, 0.5, 0.5], ["Sb", "4e", 0.25, 0.25, 0], ["O", "4i", 0.1452, 0, 0.398], ["O", "4i", 0.1749, 0, 0.9169], ["O", "4i", 0.4321, 0, 0.6849], ["O", "8j", 0.1241, 0.3005, 0.6731], ["O", "8j", 0.1287, 0.2908, 0.076]], "relaxed_in": "r²SCAN+U (U = 1.7 eV on Mn)", "starting_structure": "a calculated one from the Materials Project"}, "ground_state": {"method": "r²SCAN+U", "program": "dft", "energy_above_hull_meV_per_atom": 46, "magnetic_order": "ferrimagnetic", "kind_of_order_is_decided_in_this_method": false}, "notes_on_the_results": {"notes": ["The second strongest line, at 626 cm⁻¹, is 93% as strong as the strongest, so a small error could make them change places. No line or strength counts as a value, since the structure is unstable.", "The Born charges, as means over directions and each element's atoms, are 4.08 for La, 2.84 for Mn, 5.06 for Sb and −2.28 for O. A line's dipole needn't follow from the mean Born charges, since their principal values run from 2.36 to 4.06 for Mn and from −3.51 to −1.44 for O.", "An imaginary frequency means that in r²SCAN+U the crystal would distort along that vibration. Moving the atoms along the vibration at 92i cm⁻¹ would lower the space group to C2.", "The remaining notes are on the crystal's structure and ground state.", "The magnetic order is undecided, since the lowest states are too close to rank with confidence.", "The gap depends on the order: in r²SCAN+U and on the same k-points, another state, with opposed spins and no net moment, has a gap that is 0.16 eV wider."]}, "run_times": {"this_property": ["r²SCAN+U finite-difference Γ-point phonons with their ground state (22 atoms, 72 k-points, spin-polarised): 40 min on 16 vCPUs (Intel Xeon).", "r²SCAN+U single point with Berry-phase polarisation, 67 runs (22 atoms, 5×5×5 k-mesh, spin-polarised): 48 s to 2.2 min each on 16 vCPUs (Intel Xeon), summing to 90 min.", "HSE06 single point (22 atoms, 3×3×3 k-mesh, spin-polarised): 8.0 min on 16 vCPUs (Intel Xeon).", "HSE06 DFPT permittivity and Born charges with their ground state (22 atoms, 3×3×3 k-mesh, further k-points of its own for the field's response, spin-polarised): 13 min on 32 vCPUs (Intel Xeon).", "Together these used 44 vCPU-hours."]}}